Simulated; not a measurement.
{"formula": "Yb2Ti2O7", "space_group": "Fd-3m", "property": "the elastic constants, and the bulk, shear and Young's moduli", "method": {"name": "small strains, starting from the crystal as relaxed in r²SCAN", "program": "our DFT code", "run_in": "r²SCAN", "as_run": ["Our DFT code strained the relaxed crystal, in r²SCAN."], "in_general": "The cell is strained slightly along each independent direction, its atoms are relaxed, and the elastic constants are read from the stresses, in the ground state's own method and magnetic order. The moduli are Hill's means for a dense polycrystal at 0 K. They say how a perfect crystal gives at first, and nothing of when it yields or breaks. Our DFT code, VASP or ABINIT gives the forces and stresses, and our own scripts fit the constants to them. Outside our DFT code they also relax the atoms, and they correct VASP's stress for its cutoff."}, "notes": ["Our DFT code strained the relaxed crystal, in r²SCAN."], "values": {"bulk_modulus_in_GPa": 203, "shear_modulus_in_GPa": 110, "Young's_modulus_in_GPa": 280}, "structure": {"origin_choice": 2, "cell": {"a": 10.016}, "sites": [["Yb", "16c", 0, 0, 0], ["Ti", "16d", 0.5, 0.5, 0.5], ["O", "8a", 0.125, 0.125, 0.125], ["O", "48f", 0.4185, 0.125, 0.125]], "relaxed_in": "r²SCAN", "starting_structure": "a measured one from the Crystallography Open Database"}, "notes_on_the_results": {"notes": ["Elastic constants in GPa (atoms relaxed under strains of about 1%): C₁₁ = 366, C₁₂ = 122, C₄₄ = 103.", "A polycrystal, by Hill's mean: bulk modulus 203 GPa, shear modulus 110 GPa, Young's modulus 280 GPa, Poisson's ratio 0.27."]}, "run_times": {"this_calculation": ["Our DFT code, r²SCAN relaxation in a fixed cell for the elastic constants, 3 runs (22 atoms, 6×6×6 k-mesh, spin-polarised): from 44 s (2 steps) to 2.1 min (5 steps) on 16 vCPUs, summing to 4.8 min."]}}